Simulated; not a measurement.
{"formula": "Ti7NbN8", "space_group": "Fm-3m", "property": "shifts of the vibrations at Γ with pressure", "method": {"name": "harmonic modes at Γ, from force constants by perturbation theory in r²SCAN, in cells with 2% less and more volume, with the shape and atoms relaxed", "program": "The DFT code, with our own scripts for the modes and their slopes", "known_error": "In our only test on a metal, Sb, the slope was nearly twice the measured one, while in 14 insulators without moments, half of 62 measured slopes, all under 10 cm⁻¹ per GPa, were met within 0.4."}, "notes": ["A Grüneisen parameter is −d ln ν/d ln V, and a slope is that times the frequency over the bulk modulus, both at zero pressure and 0 K.", "In our tests, two codes' Grüneisen parameters differed by up to 0.15 for lines above 170 cm⁻¹, and mostly by up to 0.4 for those from 90 to 150, and none under 90 was compared. For a line near 90 cm⁻¹ that pressure softens fast, they were −5.9 and −4.4.", "The k-points can move a metal's low modes far: in our tests a denser mesh raised one by half in one metal, and made a large imaginary one real in another."], "caution": "Some of these results are doubtful; see the notes after them.", "structure": {"cell": {"a": 8.515}, "sites": [["Ti", "4a", 0, 0, 0], ["Ti", "24d", 0, 0.25, 0.25], ["Nb", "4b", 0.5, 0.5, 0.5], ["N", "8c", 0.25, 0.25, 0.25], ["N", "24e", 0.2461, 0, 0]], "relaxed_in": "r²SCAN", "starting_structure": "an ordered model of a disordered alloy, made by putting other elements into a structure from the Materials Project or the Crystallography Open Database and relaxing it with the learned potential PET-OMat"}, "values": {"highest_mode_slope_cm-1_per_GPa": 3.5, "highest_mode_gruneisen_parameter": 1.67, "least_gruneisen_parameter_of_modes_from_50_cm-1": 1.18, "modes": [{"frequency_cm-1": 152, "symmetry": "T1u", "allowed_in": "infrared", "gruneisen_parameter": 3.9, "slope_cm-1_per_GPa": 2.0, "kinetic_energy_and_motion": "Nb 67%, Ti 31%"}, {"frequency_cm-1": 165, "symmetry": "T2u", "allowed_in": "neither Raman nor infrared", "gruneisen_parameter": 4.1, "slope_cm-1_per_GPa": 2.3, "kinetic_energy_and_motion": "Ti 100%"}, {"frequency_cm-1": 175, "symmetry": "Eu", "allowed_in": "neither Raman nor infrared", "gruneisen_parameter": 3.64, "slope_cm-1_per_GPa": 2.1, "kinetic_energy_and_motion": "Ti 100%"}, {"frequency_cm-1": 183, "symmetry": "T1u", "allowed_in": "infrared", "gruneisen_parameter": 3.18, "slope_cm-1_per_GPa": 1.9, "kinetic_energy_and_motion": "Ti 98%"}, {"frequency_cm-1": 239, "symmetry": "A2u", "allowed_in": "neither Raman nor infrared", "gruneisen_parameter": 2.4, "slope_cm-1_per_GPa": 1.9, "kinetic_energy_and_motion": "Ti 100%"}, {"frequency_cm-1": 247, "symmetry": "T1u", "allowed_in": "infrared", "gruneisen_parameter": 1.46, "slope_cm-1_per_GPa": 1.2, "kinetic_energy_and_motion": "Ti 87%"}, {"frequency_cm-1": 253, "symmetry": "T2u", "allowed_in": "neither Raman nor infrared", "gruneisen_parameter": 1.18, "slope_cm-1_per_GPa": 1.0, "kinetic_energy_and_motion": "Ti 93%"}, {"frequency_cm-1": 292, "symmetry": "T1u", "allowed_in": "infrared", "gruneisen_parameter": 1.85, "slope_cm-1_per_GPa": 1.8, "kinetic_energy_and_motion": "Ti 97%"}, {"frequency_cm-1": 504, "symmetry": "T1u", "allowed_in": "infrared", "gruneisen_parameter": 2.14, "slope_cm-1_per_GPa": 3.6, "kinetic_energy_and_motion": "N 79%, Ti 19%; stretches Ti–N"}, {"frequency_cm-1": 520, "symmetry": "T2g", "allowed_in": "Raman", "gruneisen_parameter": 1.77, "slope_cm-1_per_GPa": 3.1, "kinetic_energy_and_motion": "N 100%; stretches Ti–N"}, {"frequency_cm-1": 520, "symmetry": "T2u", "allowed_in": "neither Raman nor infrared", "gruneisen_parameter": 1.92, "slope_cm-1_per_GPa": 3.3, "kinetic_energy_and_motion": "N 93%; stretches Ti–N"}, {"frequency_cm-1": 524, "symmetry": "T1g", "allowed_in": "neither Raman nor infrared", "gruneisen_parameter": 1.71, "slope_cm-1_per_GPa": 3.0, "kinetic_energy_and_motion": "N 100%; stretches Ti–N"}, {"frequency_cm-1": 536, "symmetry": "T1u", "allowed_in": "infrared", "gruneisen_parameter": 1.86, "slope_cm-1_per_GPa": 3.3, "kinetic_energy_and_motion": "N 95%; stretches Ti–N"}, {"frequency_cm-1": 568, "symmetry": "T1u", "allowed_in": "infrared", "gruneisen_parameter": 1.78, "slope_cm-1_per_GPa": 3.4, "kinetic_energy_and_motion": "N 96%"}, {"frequency_cm-1": 574, "symmetry": "T2g", "allowed_in": "Raman", "gruneisen_parameter": 1.51, "slope_cm-1_per_GPa": 2.9, "kinetic_energy_and_motion": "N 100%; stretches Ti–N"}, {"frequency_cm-1": 587, "symmetry": "Eg", "allowed_in": "Raman", "gruneisen_parameter": 1.79, "slope_cm-1_per_GPa": 3.5, "kinetic_energy_and_motion": "N 100%; stretches Nb–N and Ti–N"}, {"frequency_cm-1": 622, "symmetry": "A1g", "allowed_in": "Raman", "gruneisen_parameter": 1.67, "slope_cm-1_per_GPa": 3.5, "kinetic_energy_and_motion": "N 100%; stretches Nb–N and Ti–N"}], "bulk_modulus_GPa": 299}, "ground_state": {"method": "r²SCAN", "program": "dft", "energy_above_hull_meV_per_atom": 27, "magnetic_order": "none"}, "notes_on_the_results": {"notes": ["If it's really a metal, free electrons largely hide the infrared lines.", "A separate calculation of its harmonic spectrum, by frozen waves, found no imaginary mode at its own wavevectors."]}, "run_times": {"this_property": ["r²SCAN relaxation in a fixed cell, 3 runs (16 atoms, 8×8×8 k-mesh, 3 steps): 7 to 12 s each on 16 vCPUs (AMD EPYC), summing to 28 s.", "r²SCAN DFPT Γ-point phonons with their ground state, 3 runs (16 atoms, 8×8×8 k-mesh): 15 to 19 min each on 16 vCPUs (AMD EPYC), summing to 52 min.", "Together these used 14 vCPU-hours."]}}